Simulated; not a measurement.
{"formula": "MgPd6Cu5", "space_group": "Immm", "property": "plasma frequency and Fermi velocity", "method": {"name": "r²SCAN", "program": "The DFT code and BoltzTraP2 26.3.1", "known_error": "In our tests on 28 metals, its plasma frequencies missed the measured ones by 13% in the median and were mostly too high, most of all in the magnets Fe and FeSn, at 1.7 and 2.6 times the measured."}, "notes": ["BoltzTraP2 interpolated the bands from 1455 irreducible k-points. The sums over the Fermi surface are at 300 K, without spin–orbit coupling. The plasma frequency is Drude's, unscreened. All electrons are taken to have one mean free path λ, which isn't calculated. Correlations that make electrons heavier are left out."], "structure": {"cell": {"a": 4.243, "b": 6.016, "c": 12.719}, "sites": [["Mg", "2a", 0, 0, 0], ["Pd", "4h", 0, 0.2421, 0.5], ["Pd", "8l", 0, 0.254, 0.1692], ["Cu", "2d", 0.5, 0, 0.5], ["Cu", "4i", 0, 0, 0.3327], ["Cu", "4j", 0.5, 0, 0.1645]], "relaxed_in": "r²SCAN", "starting_structure": "a calculated one from the Alexandria database"}, "values": {"plasma_frequency_eV": 5.51, "rms_fermi_velocity_1e5_m_per_s": 8.31, "resistivity_times_mean_free_path_1e-16_ohm_m2": 13.7, "lowest_plasma_frequency_eV": 5.41, "highest_plasma_frequency_eV": 5.62, "resistivity_times_mean_free_path_along_best_axis_1e-16_ohm_m2": 13.5, "resistivity_times_mean_free_path_along_worst_axis_1e-16_ohm_m2": 14.0}, "ground_state": {"method": "r²SCAN", "program": "dft", "energy_above_hull_meV_per_atom": 0, "magnetic_order": "none"}, "notes_on_the_results": {"notes": ["The plasma frequency is 5.62 eV along a, 5.52 along b and 5.41 along c, with a root mean square of 5.51. On their own k-mesh, these sums have 0.23 states per eV and atom at the Fermi level.", "The resistivity times λ is 13.5 × 10⁻¹⁶ Ω m² along a, 13.7 along b and 14.0 along c, with a harmonic mean of 13.7."]}, "run_times": {"this_property": ["r²SCAN single point with band energies, 8 runs (12 atoms, 243 k-points): from 11 s (bands at 210 k-points) to 56 s (bands at 560 k-points) on 16 vCPUs, summing to 4.0 min.", "BoltzTraP2, band interpolation and Boltzmann transport, 4 runs (12 atoms, 8 bands): from 16 s (93 irreducible k-points) to 19 s (1,455 irreducible k-points) on 4 vCPUs (AMD EPYC), summing to 68 s.", "Together these used 68 vCPU-minutes."]}}